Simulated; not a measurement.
{"formula": "V2O5", "space_group": "Cc", "property": "relaxed structure and formation energy", "method": {"name": "r²SCAN", "program": "dft", "known_error": "On oxides and halides in our tests, it missed measured formation enthalpies by 0.07 eV per atom and volumes by 1% on average. Its competing phases and elements may have used one too. Put on one zero, their energies agreed within 0.13 meV per atom in nine of ten, but about one magnetic run in fifty ended in another state."}, "notes": ["DFT took every step of the relaxation. No distortion of lower symmetry was looked for, except any that an order of spins or orbitals brings, so the crystal may be unstable against one.", "The hull is built from a list of measured and predicted phases of these elements, in the same method. Most of those were relaxed by a learned potential and then loosely by DFT, which in a few left the potential's cell as it was.", "In our tests the cohesive energies of 22 transition metals missed by 0.4 eV per atom on average, and a compound carries its elements' errors in proportion.", "A label such as V1 counts that element's sites, in the structure's order.", "The formation energy is relative to bcc V and O₂ molecules.", "The gap in r²SCAN is typically 20 to 30% too narrow, by our tests."], "caution": "Some of these results are doubtful; see the notes after them.", "structure": {"cell": {"a": 7.603, "b": 7.31, "c": 7.568, "beta": 116.41}, "sites": [["V", "4a", 0, 0.1266, 0], ["V", "4a", 0.2024, 0.2708, 0.7061], ["O", "4a", 0.1191, 0.2632, 0.9038], ["O", "4a", 0.1623, -0.0197, 0.1732], ["O", "4a", 0.3306, 0.5039, 0.3222], ["O", "4a", 0.3906, 0.245, 0.6119], ["O", "4a", 0.5167, 0.1575, 0.0203]], "relaxed_in": "r²SCAN", "before_relaxation": {"source": "a calculated one from the Open Quantum Materials Database", "space_group": "Cc", "cell": {"a": 7.523, "b": 6.892, "c": 7.374, "beta": 119.43}, "sites": [["V", "4a", 0, 0.1534, 0], ["V", "4a", 0.2075, 0.2676, 0.711], ["O", "4a", 0.127, 0.2998, 0.9117], ["O", "4a", 0.1618, 0.0009, 0.2], ["O", "4a", 0.3279, 0.4843, 0.294], ["O", "4a", 0.3783, 0.2083, 0.5985], ["O", "4a", 0.4991, 0.1721, 0.0007]]}}, "values": {"formation_energy_eV_per_atom": -2.462, "energy_above_hull_meV_per_atom": 15, "cohesive_energy_eV_per_atom": 5.83, "band_gap_eV": 1.9, "gap_is_direct": false, "least_direct_gap_eV": 2.1, "density_g_per_cm3": 3.21, "volume_Å3_per_atom": 13.45, "magnetic_order": "none", "dimensions_of_bonding": 3, "is_polar": true, "nearest_neighbours_Å": {"V–O": 1.57}, "neighbours": {"V1": "4 O (1 at 1.68, 2 at 1.71 and 1 at 1.72 Å) [VO₄ tetrahedron]", "V2": "5 O (1 at 1.57 and 4 at 1.86 to 1.92 Å) [VO₅ square pyramid]", "O1, O2 and O4": "2 V at 1.71 to 1.87 Å (137 to 142° apart)", "O3": "2 V at 1.68 and 1.92 Å (155° apart)", "O5": "1 V at 1.57 Å"}, "shortest_distances_of_other_pairs_Å": {"V–V": 3.33}, "lowest_mixture_of_other_formulas": [{"formula": "V5O12", "space_group": "P2_1/c", "share_of_atoms": 0.971, "formation_energy_eV_per_atom": -2.481, "structure_is_from": "the Materials Project"}, {"formula": "O2", "space_group": "C2/m", "share_of_atoms": 0.029, "formation_energy_eV_per_atom": -0.028, "structure_is_from": "the Materials Project"}], "energy_above_that_mixture_meV_per_atom": -52}, "measured": ["Measured on V2O5 (Pmmn): band gap 2.2 eV.", "Measured on V2O5 (Pmmn): cohesive energy 5.6292 eV per atom (0 K).", "Measured on V2O5 (Pmmn): cohesive energy 5.56 eV per atom.", "Measured on V2O5 (orthorhombic, Pmmn): density 3.35 g/cm³.", "Measured on V2O5 (orthorhombic, Pmmn): density 3.352 g/cm³ (298 K).", "Measured on V2O5 (Pmmn): formation enthalpy -1558 kJ/mol, or -2.3064 eV/atom (298 K).", "Measured on V2O5 (Pmmn): formation enthalpy -1600 kJ/mol, or -2.3 eV/atom (298 K).", "Measured on V2O5 (Pmmn): formation enthalpy -373 kcal/mol (298 K).", "Measured on V2O5 (Pmmn): optical gap 2.31 eV (powder, diffuse reflectance).", "Measured on V2O5 (orthorhombic Pmmn): optical gap 2.11 eV (powder, 300 K, UV-vis diffuse reflectance).", "Measured on V2O5 (Pmmn): smallest direct gap 2.3 eV (powder, diffuse reflectance).", "Measured on V2O5 (Pmmn): volume 12.80 Å³/atom (292 K, diffraction).", "Measured on V2O5 (Pmmn): volume 12.91 Å³/atom (diffraction)."], "notes_on_the_results": {"notes": ["Through its 4 O, V1 shares corners with 4 V (V–O–V 137 to 155°). Through its 5 O, V2 shares corners with 4 V (V–O–V 137 to 155°).", "Started from a learned potential's guess instead, DFT relaxes the crystal into another form, which isn't clearly lower.", "The crystal lies 15 meV per atom above another structure of this formula, one from our own calculations in space group P4/n. That structure has a formation energy of −2.478 eV per atom and 12.6 Å³ per atom, and is listed with 14 atoms in its primitive cell. On its own mesh of k-points, that structure's gap is 1.5 eV in r²SCAN.", "Another structure of this formula, a measured one (COD 2020756) in space group Pmmn, lies 3 meV per atom below the crystal, which counts as a tie, and its volume is about 5% smaller.", "No moments survive from a start with parallel spins.", "The band gap is indirect, from the zone-boundary point k = (0.5, 0.5, −0.5) to Γ. The least direct gap lies at Γ. Here k is in the reciprocal axes of the conventional cell."]}, "run_times": {"relaxation_and_ground_state": ["The learned potential PET-OMat, first guess at the structure, which DFT may not use (14 atoms): 14 s on 4 vCPUs (AMD EPYC).", "r²SCAN single point, 3 runs (14 atoms): from 13 s (36 k-points, spin-polarised) to 27 s (150 k-points) on 4 vCPUs (AMD EPYC), summing to 54 s.", "r²SCAN single point (14 atoms, 243 k-points): 9 s on 16 vCPUs (AMD EPYC).", "r²SCAN relaxation, 2 runs (14 atoms): 5 s (63 k-points, 5 steps) and 12 s (36 k-points, 9 steps) on 16 vCPUs (AMD EPYC).", "r²SCAN relaxation, 2 runs (14 atoms): 8 s (32 k-points, 2 steps) and 16 s (36 k-points, 7 steps) on 4 vCPUs (AMD EPYC).", "r²SCAN single point with band energies (14 atoms, 63 k-points, bands at 109 k-points): 8 s on 16 vCPUs (AMD EPYC).", "r²SCAN single point with band energies, 2 runs (14 atoms, 63 k-points): 12 s (bands at 15 k-points) and 13 s (bands at 27 k-points) on 4 vCPUs (AMD EPYC).", "Together these used 17 vCPU-minutes."]}}